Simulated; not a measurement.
{"formula": "NaBaIrH6", "space_group": "F-43m", "property": "relaxed structure and formation energy", "method": {"name": "r²SCAN", "program": "dft", "known_error": "On compounds other than oxides and halides in our tests, it missed measured formation enthalpies by 0.06 eV per atom and volumes by 1.6% on average. Its competing phases and elements may have used one too. Put on one zero, their energies agreed within 0.13 meV per atom in nine of ten, but about one magnetic run in fifty ended in another state."}, "notes": ["A learned potential took the relaxation's first steps, and DFT finished it. No distortion of lower symmetry was looked for, except any that an order of spins or orbitals brings, so the crystal may be unstable against one.", "The values with spin–orbit coupling rest on a further run, with no atom moved. All the others leave it out.", "The hull is built from a list of measured and predicted phases of these elements, in the same method. Most of those were relaxed by a learned potential and then loosely by DFT, which in a few left the potential's cell as it was.", "In our tests the cohesive energies of 22 transition metals missed by 0.4 eV per atom on average, and a compound carries its elements' errors in proportion.", "The formation energy leaves out zero-point energy, which matters with so much hydrogen.", "The formation energy is relative to bcc Na, bcc Ba, fcc Ir and H₂ molecules.", "Our list of phases has no other structure of this formula, so none was compared.", "The gap in r²SCAN is typically 20 to 30% too narrow, by our tests.", "With spin–orbit coupling a gap in r²SCAN is usually too narrow, so it needn't be nearer the real one than the gap without."], "structure": {"cell": {"a": 7.789}, "sites": [["Na", "4a", 0, 0, 0], ["Ba", "4b", 0.5, 0.5, 0.5], ["Ir", "4c", 0.25, 0.25, 0.25], ["H", "24g", 0.0351, 0.25, 0.25]], "relaxed_in": "r²SCAN", "before_relaxation": {"source": "a calculated one from the Materials Project", "space_group": "F-43m", "cell": {"a": 7.845}, "sites": [["Na", "4a", 0, 0, 0], ["Ba", "4b", 0.5, 0.5, 0.5], ["Ir", "4c", 0.25, 0.25, 0.25], ["H", "24g", 0.035, 0.25, 0.25]]}}, "values": {"formation_energy_eV_per_atom": -0.625, "energy_above_hull_meV_per_atom": 0, "cohesive_energy_eV_per_atom": 3.32, "band_gap_eV": 3.57, "gap_is_direct": false, "least_direct_gap_eV": 3.61, "density_g_per_cm3": 5.04, "volume_Å3_per_atom": 13.13, "magnetic_order": "none", "formation_energy_with_spin_orbit_eV_per_atom": -0.625, "band_gap_with_spin_orbit_eV": 3.24, "least_direct_gap_with_spin_orbit_eV": 3.32, "dimensions_of_bonding": 3, "is_polar": false, "nearest_neighbours_Å": {"Ir–H": 1.67, "Ba–H": 2.77, "Na–H": 2.77}, "neighbours": {"Na": "12 H at 2.77 Å [NaH₁₂ cuboctahedron]", "Ba": "12 H at 2.77 Å [BaH₁₂ cuboctahedron]", "Ir": "6 H at 1.67 Å [IrH₆ octahedron]", "H": "1 Ir at 1.67 Å, 2 Na at 2.77 Å and 2 Ba at 2.77 Å"}, "shortest_distances_of_other_pairs_Å": {"Na–Ir": 3.37, "Ba–Ir": 3.37, "Na–Ba": 3.89}, "lowest_mixture_of_other_formulas": [{"formula": "Ba3Ir2H12", "space_group": "P-3m1", "share_of_atoms": 0.63, "formation_energy_eV_per_atom": -0.674, "structure_is_from": "the Materials Project"}, {"formula": "Na3IrH6", "space_group": "Pnma", "share_of_atoms": 0.37, "formation_energy_eV_per_atom": -0.468, "structure_is_from": "the Materials Project"}], "energy_above_that_mixture_meV_per_atom": -28}, "notes_on_the_results": {"notes": ["Through its 12 H, Na shares faces with 6 Ba and 4 Ir, and corners with 12 Na. Through its 12 H, Ba shares faces with 6 Na and 4 Ir, and corners with 12 Ba. Through its 6 H, Ir shares faces with 4 Na and 4 Ba.", "The relaxed crystal is itself among the listed phases, one from the Materials Project, and the Materials Project or the COD lists a sample in its space group.", "No moments survive from a start with parallel spins.", "The band gap is indirect, from Γ to X. The least direct gap lies at X."]}, "run_times": {"relaxation_and_ground_state": ["r²SCAN single point, 3 runs (9 atoms): from 5 s (4×4×4 k-mesh) to 7 s (7×7×7 k-mesh) on 4 vCPUs (AMD EPYC), summing to 19 s.", "r²SCAN relaxation (9 atoms, 4×4×4 k-mesh, 5 steps): 7 s on 4 vCPUs (AMD EPYC).", "r²SCAN single point with band energies, 2 runs (9 atoms, 4×4×4 k-mesh): 6 s (bands at 6 k-points) and 8 s (bands at 33 k-points) on 4 vCPUs (AMD EPYC).", "r²SCAN+SOC single point with band energies (9 atoms, 4×4×4 k-mesh, bands at 9 k-points): 9 s on 4 vCPUs (AMD EPYC).", "r²SCAN+SOC single point with band energies (9 atoms, 4×4×4 k-mesh, with a search for the band edges over many further k-points): 5 s on 16 vCPUs (AMD EPYC).", "Together these used 4.6 vCPU-minutes."]}}